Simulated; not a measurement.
{"formula": "La2SiO4Se", "space_group": "Pbcm", "property": "point defect", "of": {"defect": "N on Se's site"}, "method": {"name": "r²SCAN supercell at one k-point, searched from several starting structures in PBEsol, corrected for its size, and set against HSE06's band edges", "program": "VASP 6.6.1, with our DFT code for the band edges and the permittivity, and pydefect 0.10.1 for the correction", "known_error": "Twenty-four acceptors' levels were 0.26 eV from measured ones on average, and mostly too deep; formation energies were 0.5 eV off for Schottky and Frenkel pairs, nearly all in halides, and a like calculation of neutral oxygen vacancies was 0.8 eV off."}, "notes": ["Charges from +3 to −1 were calculated, in a supercell of 64 atoms whose images lie 9.7 Å apart. There, at one mean-value k-point, away from Γ, VASP relaxed 17 defect structures with PBEsol, and then, with r²SCAN, the best at each charge that the defect held. A relaxation stops, often at its first step in the second functional, once it is predicted to gain under 4 meV more in the first or 8 meV in the second, and that gain is counted. One that runs out of steps may have up to 50 meV left. The size correction (after Kumagai and Oba) uses a static permittivity of 16 to 32 by axis.", "Only the nearest neighbours are listed, so longer bonds may be left out.", "The remaining notes are on the crystal's structure and ground state.", "The gap in r²SCAN is typically 20 to 30% too narrow, by our tests."], "caution": "Some of these results are doubtful; see the notes after them.", "structure": {"cell": {"a": 6.303, "b": 7.346, "c": 11.221}, "sites": [["La", "4c", 0.1067, 0.25, 0], ["La", "4d", 0.3754, 0.5381, 0.25], ["Si", "4c", 0.6114, 0.25, 0], ["O", "8e", 0.2341, 0.5789, 0.0325], ["O", "8e", 0.4529, 0.2313, 0.6154], ["Se", "4d", 0.0803, 0.8989, 0.25]], "relaxed_in": "r²SCAN", "starting_structure": "a calculated one from the Materials Project"}, "values": {"stable_charges": null, "transition_levels": null, "formation_energy_with_fermi_level_at_valence_band_top_eV": null, "formation_energy_with_fermi_level_in_mid_gap_eV": null}, "ground_state": {"method": "r²SCAN", "program": "our DFT code", "energy_above_hull_meV_per_atom": 0, "magnetic_order": "none"}, "notes_on_the_results": {"notes": ["The band edges are HSE06's, by our DFT code, 3.8 eV apart. Aligned by the mean electrostatic potential, HSE06's valence-band top lies 0.29 eV below r²SCAN's, and its conduction-band bottom 0.53 eV above r²SCAN's, whose gap is 2.93 eV with the supercell's settings. Unless it is said below, a deep level stays put while those edges move, so its depth changes by that edge's shift.", "The defect's levels aren't settled, since at a charge of +3 the whole cell rearranged. Started from the same rearrangement, the perfect supercell gains nothing that matters in PBEsol, so the rearrangement is the defect's own, and reaches too far for this cell.", "The study goes on without counting those runs of the defect, so none of the numbers below is settled. As the Fermi level rises through the gap, the defect's charge goes from +2 to +1, then −1. (+2/+1) lies 0.15 eV above the valence-band top and 3.60 eV below the conduction-band bottom. (+1/−1) lies 1.00 eV above the valence-band top and 2.76 eV below the conduction-band bottom. It takes more than one electron at once (negative U), and there the charge 0 lies 0.18 eV higher. A missing state could only deepen the acceptor level.", "At a charge of −1, it has 3 La at 2.30 Å and 4 O at 3.11 to 3.66 Å, where Se had 5 La at 3.05 to 3.58 Å, 8 O at 3.32 to 3.52 Å and 2 Si at 3.58 Å (of which 2 La are now 3.90 to 4.77 Å away, 2 Si are now 4.07 Å away and 4 O are now 3.61 to 4.24 Å away), and lies 1.0 Å off the site. At a charge of +1, it has 1 Se at 1.94 Å, 4 La at 2.63 to 3.15 Å and 4 O at 3.28 to 3.53 Å, where Se had 5 La at 3.05 to 3.58 Å, 8 O at 3.32 to 3.52 Å and 2 Si at 3.58 Å (of which 1 La is now 4.68 Å away, 2 Si are now 3.86 Å away and 4 O are now 3.67 to 3.95 Å away), and lies 1.2 Å off the site, and one Se atom has moved 0.8 Å towards the defect's site. At a charge of +2, with one unpaired electron and 73% of the atoms' spin on one N, it has 1 Se at 1.85 Å, 3 La at 2.72 to 2.76 Å and 4 O at 3.35 to 3.48 Å, where Se had 5 La at 3.05 to 3.58 Å, 8 O at 3.32 to 3.52 Å and 2 Si at 3.58 Å (of which 2 La are now 3.60 to 4.87 Å away, 2 Si are now 3.97 Å away and 4 O are now 3.72 to 4.15 Å away), and lies 1.3 Å off the site, and one Se atom has moved 0.9 Å towards the defect's site.", "Formation energy, not settled: 1.71 eV with the Fermi level in mid-gap (1.45 eV at the valence-band top and −0.16 eV at the conduction-band bottom), under the conditions of growth that favour the defect most, with chemical potentials, counted from the elements at 0 K, of −1.03 eV for N and −1.93 eV for Se, in equilibrium with N₂ gas at 1000 K and 1 bar, solid La₂O₂Se from the Materials Project, solid Si₃N₄ from the Materials Project and solid La₂SiO₅ from the Materials Project. Where the energy is below zero, the defect would form until it had moved the Fermi level.", "At a charge of 0 the defect can capture an electron from the conduction-band bottom, which frees 2.93 eV. Its luminescence isn't settled, since its levels aren't, so these numbers are only for information. The atoms then move, by 6.1 amu^½ Å in mass-weighted distance, and give 1.18 eV to phonons, so the emission peaks at 1.75 eV. Of that relaxation, 0.34 eV is the correction for the cell's size, mostly for the ions' polarisation beyond it. The motion and its forces are only those within the cell. By the forces that set off that motion, the phonons' mean energy is 33 meV, and so the Huang–Rhys factor is 36. That makes the band 0.46 eV wide at half its height in the cold, and 0.62 eV at 300 K. The two states' parabolas cross 0.65 eV up, which is the classical barrier to capture without light. Any error in HSE06's gap passes into these energies. This capture is at the level (0/−1), 0.82 eV above the valence-band top and 2.93 eV below the conduction-band bottom. That isn't among the levels above, since the state at a charge of 0 misses being stable by 0.18 eV where it comes nearest. In that state, with one unpaired electron and 82% of the atoms' spin on one N, it has 3 La at 2.52 Å and 6 O at 3.05 to 3.50 Å, where Se had 5 La at 3.05 to 3.58 Å, 8 O at 3.32 to 3.52 Å and 2 Si at 3.58 Å (of which 2 La are now 3.52 to 4.67 Å away, 2 Si are now 3.93 Å away and 4 O are now 3.57 to 4.05 Å away), and lies 1.0 Å off the site.", "At a charge of +3 and +1 at least one starting structure didn't settle, or rearranged the whole cell, and is left out. Much of the conduction-band bottom lies on La, whose 4f levels r²SCAN misplaces, so the defect's levels are less sure than usual. That near the valence-band top, and at so high a charge, (+2/+1) may not lie in the gap at all, given the error of the correction for the cell's size.", "These further numbers aren't settled. Another state at a charge of +3 isn't counted, since the whole cell rearranged. If it is counted, then by r²SCAN's own states, at +3, +2, +1, 0 and −1, (+3/+1) lies 0.19 eV above the valence-band top."]}, "run_times": {"this_property": ["Our DFT code, r²SCAN single point (32 atoms, 16 k-points): 63 s on 4 vCPUs (AMD EPYC 7R43).", "Our DFT code, HSE06 single point (32 atoms, 16 k-points): 3.7 min on 16 vCPUs (Intel Xeon).", "Our DFT code, r²SCAN single point with band energies (32 atoms, 54 k-points, bands at 4 k-points): 17 s on 16 vCPUs (Intel Xeon).", "Our DFT code, r²SCAN DFPT Γ-point phonons, permittivity and Born charges with their ground state (32 atoms, 36 k-points, further k-points of its own for the field's response): 3.6 min on 16 vCPUs (AMD EPYC).", "pydefect, finite-size charge corrections, 22 runs: 2 to 4 s each on 4 vCPUs (AMD EPYC), summing to 54 s.", "Its runs, timed or not, include those on the perfect crystal, and any on an element, but not those behind its hull of competing phases."]}}